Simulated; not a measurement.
{"material": "amorphous Ta₀.₇Er₀.₃O₂.₂ on 4H-SiC", "family": "amorphous insulators on GaN and silicon carbide", "design": {"channel": "4H-SiC", "host": "Ta", "guest": "Er", "share": 0.3, "nitrogen": 0}, "what": "band alignment of amorphous Ta₀.₇Er₀.₃O₂.₂ on 4H-SiC(0001)", "method": "The line-up is the mean of 10 stacks in r²SCAN, and the insulator's edges are the median of 6 vibrating cells in dielectric-dependent PBE0. All were quenched with the learned potential PET-MAD. The channel's edges are HSE06's, with spin–orbit coupling. The code is our DFT code, but for the channel's lattice and spin–orbit shift and the permittivity, which are VASP's. The interfaces are abrupt, with no interlayer. A stack has a gap if r²SCAN gives it over 0.3 eV at its one k-point. The others are averaged in, and the barriers are unsound if they are the majority. The optical permittivity is from r²SCAN in VASP.", "check_against_measurements": {"summary": "Barriers for holes were compared with 18 photoemission values from three groups, mostly of simple oxides on GaN. A change of insulator within one group's values was 0.63 eV off, against 1.03 eV for predicting no change, but among the metal oxides alone it was hardly better than predicting no change. Barriers for electrons failed the same check (1.6 eV off, no better than no change), and oxynitrides, the interface's own dipole and the other properties are unchecked.", "properties": {"barrier for holes": {"bar": "missed, with an error in a change of 0.63 eV, where 0.5 was allowed and predicting no change gives 1.03", "least_change_taken_as_resolved": "0.65 eV"}}, "failed": {"barrier for electrons": "an error in a change of 1.63 eV, against a bar of 0.50 and 1.60 for predicting no change"}}, "known_limit": "Against 12 measured cases on GaN and SiC, ten of this method's conduction edges were within about 0.8 eV, as often high as low. MgO's was about 3 eV too low, and that of an oxide of Al and Ti 1.5 eV too high. So a change in the barrier for electrons between insulators was no better than predicting none. Where our DFT code holds a lanthanide's 4f shell in the core, it uses pslibrary's PAW files with an added f projector. That projector was set by agreement with VASP, so a repeat in VASP isn't wholly independent.", "caveats": ["The learned potential treated Er as Y. DFT has Er with its 4f shell in the core, so the edges leave out any 4f levels.", "By our own rule, a cell is partly crystallised if its cations' strongest Bragg peak is over half a perfect crystal's. Glassy ones have 0.15 to 0.4 of it, and some lie between.", "The hybrid's gaps of these glasses can miss those of real films by about 2 eV either way. Silica's is 9.9 eV against a measured 8.9 (Afanas'ev and Stesmans, 2000), and MgO's barriers on GaN are 2.3 eV for holes and 0.1 for electrons, against a measured 1.2 and 2.8 (Supardan and colleagues, 2019)."], "percent_of_stacks_with_a_gap": 100.0, "channel_gap_ev": 3.137, "values": {"electron_barrier_ev": 0.286, "hole_barrier_ev": 2.171, "insulator_gap_ev": 5.594, "density_g_cm3": 7.731, "optical_permittivity": 3.921}, "standard_errors_of_sampling": {"electron_barrier_ev": 0.132, "hole_barrier_ev": 0.125, "insulator_gap_ev": 0.117, "density_g_cm3": 0.103, "optical_permittivity": 0.065}, "partly_crystallised_but_counted_with_the_rest": {"stacks": "0 of 10", "cells_of_the_glass": "0 of 6"}, "definitions": "The barrier for holes is the channel's valence edge less the insulator's, and that for electrons is the insulator's conduction edge less the channel's. By our own rule, the glass's valence edge passes over one filled level for every 20 anions, which in oxides usually puts it 0.2 to 0.7 eV under the highest, and with nitrogen can put it further. Its conduction edge passes over up to as many empty levels that are spread over fewer than ten atoms.", "run_times": ["r²SCAN and HSE06 on the channel's crystal in our DFT code (8 atoms): 8 s on 16 vCPUs (Intel Xeon).", "melt, quench and vibrations of the glass with PET-MAD, 6 runs (96 atoms): 1,854 to 4,961 s each on 4 vCPUs (AMD EPYC).", "r²SCAN relaxation of the glass in our DFT code, 6 runs (96 atoms): 198 to 1,386 s each on 16 vCPUs (Intel Xeon).", "levels of the glass in our DFT code, once with HSE06 and twice with dielectric-dependent PBE0, 6 runs (96 atoms): 283 to 347 s each on 16 vCPUs (AMD EPYC, Intel Xeon).", "melt and quench of the insulator on the channel with PET-MAD, 10 runs (276 atoms): 1,160 to 1,744 s each on 16 vCPUs (AMD EPYC, Intel Xeon).", "r²SCAN relaxation of the stack in our DFT code, 10 runs (372 atoms): 290 to 573 s each on 16 vCPUs (Intel Xeon)."]}